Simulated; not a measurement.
{"formula": "TaW", "space_group": "C2/m", "property": "Bader charges", "method": {"name": "r²SCAN, with Bader's analysis of the density", "program": "our DFT code", "known_error": "In our tests on over 100 crystals, our DFT code's and VASP's mean charges of an element differed by 0.01 e in the median, and by about 0.3 e at most, in perchlorates, where our DFT code's match a calculation with all the electrons."}, "notes": ["Sites are numbered by element in the order of the structure's list, and are given only where an element's atoms differ by 0.05 e or more.", "A Bader charge is not an oxidation state: in a salt it's usually smaller, and in an alloy it also counts how the atoms share the space.", "Our own script averages the atoms' charges, and gives any maximum of the density on a bond between two like atoms of a non-metal or metalloid to those atoms.", "Electrons between the atoms, as in an electride, count as an atom's unless the density has a maximum there.", "The values leave out spin–orbit coupling."], "values": {"mean_charges_e": {"Ta": 0.42, "W": -0.42}, "charges_of_unlike_sites_e": {"W1": -0.38, "W2": -0.45}, "mean_basin_volumes_Å3": {"Ta": 15.8, "W": 17.9}}, "structure": {"cell": {"a": 10.225, "b": 3.216, "c": 6.505, "beta": 109.19}, "sites": [["Ta", "2a", 0, 0, 0], ["Ta", "4i", 0.3321, 0, 0.1743], ["W", "2c", 0, 0, 0.5], ["W", "4i", 0.3345, 0, 0.6604]], "relaxed_in": "r²SCAN", "starting_structure": "a calculated one from the Alexandria database"}, "ground_state": {"method": "r²SCAN", "program": "our DFT code", "energy_above_hull_meV_per_atom": 32, "magnetic_order": "none"}, "notes_on_the_results": {"notes": ["The remaining notes are on the crystal's structure and ground state.", "The crystal lies 32 meV per atom above another structure of this formula, one from OQMD in space group Imma."]}, "run_times": {"this_property": ["Our DFT code, r²SCAN single point with Bader charges (6 atoms, 972 k-points): 42 s on 4 vCPUs (AMD EPYC)."]}}